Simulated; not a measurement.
{"material": "amorphous Si₇₅Ti₂₅ oxide", "nominal_atomic_percent": {"O": 66.67, "Si": 25.0, "Ti": 8.33}, "how_its_cells_were_made": "The learned potential PET-MAD-S 1.6 cooled 6 melts of about 100 atoms (starting temperature 3900 to 4300 K) at 85 to 95 K/ps, with its pressure corrected to DFT's, to 45% of their starting temperature, and then to 300 K in a few ps. VASP, in r²SCAN+rVV10 without spin, then relaxed each glass's atoms and volume at 0 K. Springs kept the hot anions from pairing. So fast a quench leaves more disorder than a real glass has, and the composition may really crystallise or unmix.", "cells": 6, "density": {"method": "The volume that VASP's r²SCAN+rVV10 gave after the learned potential's quench.", "known_error": "It was 4% from the measured density (root mean square) in 45 oxide glasses and dense films.", "g_per_cm3": 2.44}, "thermal_conductivity": {"method": "Calculated by the harmonic theory of Allen and Feldman, in r²SCAN+rVV10 without spin, by our plane-wave PAW DFT code. That relaxed each cell's atoms again at its volume, to 0.003 eV/Å, and found its force constants by perturbation theory, at 500 eV and Γ. They were interpolated to 4×4×4 wavevectors, with the long-ranged forces of the Born charges. A mode's diffusivity sums its couplings to the others by the heat flux, and we gave that sum's delta function a Gaussian's standard deviation of 1.4 meV, which is four spacings of the lower half of the modes. The modes have Bose–Einstein statistics, and the structure is frozen at every temperature. Anharmonicity, the long free paths of sound waves, any electrons' heat and a film's interfaces are left out.", "known_error": "It usually reads low, and it failed its check on films. For about 55 bulk oxide glasses at room temperature, it gave a median 0.8 of the measured value, and 0.65 to 1.1 for eight in ten. About a quarter of those were measured as diffusivities, which we multiplied by our own heat capacities. For 19 oxide and nitride films the median was 0.8 too, but that range was 0.5 to 1.6, and it predicted the changes between one laboratory's films no better than assuming none. In–Zn and In–Ga–Zn oxides read 0.45 to 0.75, and no oxide of Hf or Zr could be checked. Other temperatures are nearly unchecked, and the cold values can be much lower still, as Si₃N₄'s was at 100 K.", "numerical_tests": "In tests on three to fourteen oxide cells each, other k-points, a higher cutoff or HSE06 moved the value at 300 K by under 2%. Twice the atoms moved Al₂O₃'s by 2%, and SiO₂'s by −1 ± 8%. VASP's force constants, with our own sum, agreed within 3% in two cells.", "at_300_k_w_per_m_k": 0.887, "its_standard_error_over_the_cells": 0.02, "by_cell_at_300_k_w_per_m_k": {"1": 0.83, "2": 0.903, "3": 0.978, "4": 0.88, "5": 0.845, "6": 0.884}, "thermal_diffusivity_at_300_k_mm2_per_s": 0.51, "by_temperature_w_per_m_k": {"100 K": 0.468, "150 K": 0.634, "200 K": 0.746, "250 K": 0.826, "300 K": 0.887, "400 K": 0.971, "500 K": 1.02, "600 K": 1.06}}, "minimum_thermal_conductivity": {"method": "Cahill and Pohl's formula, for comparison, with the speeds of sound from Voigt's averages of VASP's r²SCAN+rVV10 elastic constants. For those a learned potential proposed how the ions follow a strain.", "known_error": "For about 75 oxides and nitrides, the value at 300 K was a median 1.0 times the measured one, and 0.7 to 1.6 for eight in ten. Such cells' Young's moduli average about a fifth under the measured ones, so the speeds are probably a tenth low.", "longitudinal_and_transverse_speeds_km_per_s": [5.62, 3.21], "at_300_k_w_per_m_k": 0.98, "at_high_temperature_w_per_m_k": 1.1}, "thermodynamics": {"method": "Our harmonic sums over the same r²SCAN+rVV10 modes of our DFT code, at constant volume.", "known_error": "They weren't checked against measurements. They leave out anharmonicity, expansion, the glass transition and the configurational entropy.", "heat_capacity_j_per_g_k": {"100 K": 0.267, "150 K": 0.411, "200 K": 0.531, "250 K": 0.631, "300 K": 0.714, "400 K": 0.838, "500 K": 0.922, "600 K": 0.978}, "vibrational_entropy_at_300_k_j_per_k_and_mole_of_atoms": 15.3, "zero_point_energy_mev_per_atom": 97.5}, "vibrations": {"method": "Our sums over the same harmonic r²SCAN+rVV10 modes and Allen–Feldman diffusivities of our DFT code, with the cells pooled. A participation ratio is 1 where all atoms share a mode's energy equally.", "known_error": "They weren't checked against measurements. In four cells of various glasses, VASP's wavenumbers agreed within about 5 cm⁻¹ (root mean square). So small a cell describes the lowest band poorly, and overstates a localised mode's participation ratio.", "columns": ["per cent of the modes", "their mean diffusivity in mm²/s", "per cent of the conductivity at 300 K", "their mean participation ratio at Γ", "per cent of the infrared intensity at Γ, by the Born charges of every cell"], "by_wavenumber_per_cm": {"0 to 100": [7.0, 0.933, 20.4, 0.5, 0.1], "100 to 200": [12.2, 0.778, 28.8, 0.51, 0.4], "200 to 300": [13.3, 0.56, 21.0, 0.47, 1.3], "300 to 400": [13.6, 0.381, 13.1, 0.46, 5.5], "400 to 500": [10.2, 0.297, 6.7, 0.43, 9.9], "500 to 600": [5.9, 0.269, 2.9, 0.35, 4.1], "600 to 700": [6.0, 0.261, 2.3, 0.28, 5.5], "700 to 800": [6.7, 0.229, 1.8, 0.26, 7.6], "800 to 900": [5.8, 0.142, 0.8, 0.16, 13.0], "900 to 1000": [5.1, 0.169, 0.6, 0.15, 20.0], "1000 to 1100": [7.1, 0.216, 0.8, 0.21, 23.0], "1100 to 1200": [5.4, 0.274, 0.6, 0.17, 7.9], "1200 to 1300": [1.6, 0.158, 0.1, 0.07, 1.7]}}, "dielectric_response": {"method": "Perturbation theory in r²SCAN+rVV10 by our DFT code, on a shifted 2×2×2 mesh, with the ions' part from the harmonic modes at Γ. One soft mode can dominate that part in a cell, so these are medians over every cell.", "known_error": "These weren't themselves checked against measurements. In 356 oxide cells both constants were a median 2% above those of a method in VASP, whose static constant erred by about 25% against measured oxides. That one was 1.6 to 1.8 times too high for five of nine films with much La or Zr, and only 0.4 to 0.6 of the four highest measured constants, those of Nb₂O₅, SrTa₂O₆, LaLuO₃ and a bismuth borate.", "electronic_dielectric_constant": 2.56, "static_dielectric_constant": 5.3, "mean_born_charges_e": {"O": -1.78, "Si": 3.45, "Ti": 3.89}}, "run_times": ["r²SCAN+rVV10 relaxation, perturbation theory with a field and Allen–Feldman sums in our DFT code, 6 runs (99 to 102 atoms): 437 to 636 s each on 16 vCPUs (AMD EPYC)."]}